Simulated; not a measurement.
{"formula": "Mg4ZnGa2", "space_group": "Cmcm", "property": "electric field gradients and quadrupole couplings", "method": {"name": "r²SCAN", "program": "dft", "known_error": "In our tests on 74 crystals, 83 quadrupole couplings of various elements lay typically 10% from the measured ones, and within 25% four times in five, though small ones can be far off."}, "notes": ["The gradients are for atoms at rest. Vzz is the tensor's principal value of largest size. A coupling is the size of eQVzz/h, for the isotope's tabulated quadrupole moment Q (Stone, IAEA, INDC(NDS)-0833, 2021). A site's number counts its element's sites in the structure's order."], "caution": "Some of these results are doubtful; see the notes after them.", "structure": {"cell": {"a": 4.345, "b": 8.813, "c": 14.307}, "sites": [["Mg", "4a", 0, 0, 0], ["Mg", "4c", 0, 0.3152, 0.25], ["Mg", "8f", 0, 0.3754, 0.6415], ["Zn", "4c", 0, 0.0001, 0.25], ["Ga", "8f", 0, 0.3042, 0.0549]], "relaxed_in": "r²SCAN", "starting_structure": "a calculated one from the Alexandria database"}, "values": {"sites": {"Mg1": {"Vzz_1e21_V_per_m2": 1.46, "asymmetry": 0.47, "isotope": "25Mg", "quadrupole_coupling_size_MHz": 7.01, "highest_NQR_line_MHz": 2.02}, "Mg2": {"Vzz_1e21_V_per_m2": -0.17, "asymmetry": 0.04, "isotope": "25Mg", "quadrupole_coupling_size_MHz": 0.837, "highest_NQR_line_MHz": 0.251}, "Mg3": {"Vzz_1e21_V_per_m2": 0.86, "asymmetry": 0.43, "isotope": "25Mg", "quadrupole_coupling_size_MHz": 4.13, "highest_NQR_line_MHz": 1.2}, "Zn": {"Vzz_1e21_V_per_m2": 4.14, "asymmetry": 0.79, "isotope": "67Zn", "quadrupole_coupling_size_MHz": 12.2, "highest_NQR_line_MHz": 3.34}, "Ga": {"Vzz_1e21_V_per_m2": -0.83, "asymmetry": 0.17, "Vzz_axis": "at 31° to its shortest bond (to Mg)", "isotope": "69Ga", "quadrupole_coupling_size_MHz": 3.44, "highest_NQR_line_MHz": 1.73}}}, "ground_state": {"method": "r²SCAN", "program": "dft", "energy_above_hull_meV_per_atom": 98, "magnetic_order": "none"}, "notes_on_the_results": {"notes": ["At Ga, a coarser mesh of k-points changes the gradient by 6%.", "By Löwdin's projections, Ga's p orbital along the axis of Vzz holds 1.17 electrons, and the two across it 1.01 each on average. These counts move charge from anions to cations, so they compare only between sites with like neighbours, and to about 0.03 electron. In our tests an imbalance of under 0.2 electron followed the gradient poorly.", "At Mg1, Mg2, Mg3 and Zn, a coarser mesh of k-points may change the gradient by up to a quarter, or by 0.04 × 10²¹ V/m² where it is small."]}, "run_times": {"this_property": ["r²SCAN single point with electric field gradients, 2 runs (14 atoms): 15 s (384 k-points) and 22 s (768 k-points) on 16 vCPUs (Intel Xeon).", "r²SCAN single point (14 atoms, 384 k-points): 22 s on 16 vCPUs (Intel Xeon).", "Together these used 16 vCPU-minutes."]}}